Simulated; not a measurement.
{"formula": "TiTe2", "space_group": "P-3m1", "property": "relaxed structure and ground state", "method": {"name": "vdW-DF-cx", "program": "VASP 6.6.1", "in_general": "The crystal is relaxed with density functional theory in VASP, a plane-wave PAW code, using vdW-DF-cx, a nonlocal van der Waals functional, with spin. DFT starts from a learned potential's guess (PET-MAD or PET-OMat) where that lies near the starting structure, and from the starting structure too where the guess goes far. A few collinear magnetic orders are tried wherever a moment survives, and the relaxation keeps the starting symmetry unless such an order lowers it. All this is at 0 K, for perfectly ordered crystals, without zero-point energy, spin–orbit coupling or a Hubbard U. VASP gives the energies, forces and stresses, and our own optimiser moves the atoms and the cell, with the stress corrected for the finite cutoff."}, "values": {"volume_Å3_per_atom": 25.74, "density_g_per_cm3": 6.52, "formation_energy_eV_per_atom": -0.719, "band_gap_eV": 0.0, "magnetic_order": "none"}, "structure": {"cell": {"a": 3.717, "c": 6.452}, "sites": [["Ti", "1a", 0, 0, 0], ["Te", "2d", "1/3", "2/3", 0.2674]], "relaxed_in": "vdW-DF-cx", "starting_structure": "a measured one from the Crystallography Open Database", "before_relaxation": {"space_group": "P-3m1", "cell": {"a": 3.777, "c": 6.498}, "sites": [["Ti", "1a", 0, 0, 0], ["Te", "2d", "1/3", "2/3", 0.2628]]}}, "measured": ["Measured at an unlisted temperature: a = 3.777 Å and c = 6.498 Å (Arnaud and Chevreton, Journal of Solid State Chemistry, 1981; COD 1008063). The relaxed volume is 3.8% smaller. In the measured cell, the relaxed fractional coordinates put every atom within 0.03 Å of its measured place."], "notes_on_the_results": {"notes": ["Relaxed TiTe₂: space group P-3m1, 3 atoms in the primitive cell, 25.74 Å³ per atom, 6.52 g/cm³", "Neighbours: Ti has 6 Te at 2.75 Å [TiTe₆ octahedron, angles 85 to 95°]. Te has 3 Ti at 2.75 Å. The shortest Ti–Ti distance is 3.72 Å.", "The strongest bonds, judged by their lengths, form layers, and the shortest contact between those is Te–Te at 3.69 Å.", "Formation energy: −0.719 eV per atom, from ω-Ti (space group P6/mmm; vdW-DF-cx puts this form 14 meV per atom lower than hcp Ti) and trigonal Te (space group P3_121).", "Magnetism: no moments. No lower state came from starting with parallel spins.", "Band gap (vdW-DF-cx): none, so it is a metal. The density of states at the Fermi level, averaged over about 0.1 eV, is 0.51 per eV per atom."]}, "run_times": {"this_calculation": ["VASP, vdW-DF-cx single point, 3 runs (3 atoms, light settings): from 31 s (375 k-points) to 35 s (375 k-points, spin-polarised) on 16 vCPUs, summing to 98 s.", "The learned potential PET-OMat, finite-difference Hessian to precondition DFT's relaxation, 2 runs (3 atoms): 10 to 12 s each on 4 vCPUs (AMD EPYC).", "VASP, vdW-DF-cx relaxation, 2 runs (3 atoms): 89 s (288 k-points, 6 steps) and 3.8 min (1,764 k-points, 3 steps) on 16 vCPUs (AMD EPYC).", "VASP, vdW-DF-cx single point with band energies (3 atoms, 648 k-points, bands at 161 k-points): 47 s on 16 vCPUs (AMD EPYC).", "Together these used 2.1 vCPU-hours."]}}